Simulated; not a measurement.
{"formula": "ZrTi3In3", "space_group": "P6_3/m", "property": "electric field gradients and quadrupole couplings", "method": {"name": "r²SCAN", "program": "dft", "known_error": "In our tests on 74 crystals, none a known magnet or with a U, 83 quadrupole couplings lay typically 10% from the measured ones, but small ones can be far off, and in four salts with nearly degenerate d orbitals Fe's Mössbauer splittings were mostly 1.6 to 3 times too large."}, "notes": ["The gradients are for atoms at rest. Vzz is the tensor's principal value of largest size. A coupling is the size of eQVzz/h, for the isotope's tabulated quadrupole moment Q (Stone, IAEA, INDC(NDS)-0833, 2021).", "Spin–orbit coupling is left out, which can move the gradients at and beside In. In our tests it moved some heavy elements' by next to nothing, and Bi's in Bi₂Se₃ by over half.", "The remaining notes are on the crystal's structure and ground state.", "r²SCAN can give a metal moments that are too large, or that the real one lacks, and can choose the wrong order."], "caution": "Some of these results are doubtful; see the notes after them.", "structure": {"cell": {"a": 8.205, "c": 4.801}, "sites": [["Zr", "2c", "1/3", "2/3", 0.25], ["Ti", "6h", 0.0197, 0.2183, 0.25], ["In", "6h", 0.4497, 0.3707, 0.25]], "relaxed_in": "r²SCAN", "starting_structure": "a calculated one from the Alexandria database"}, "values": {"sites": {"Zr": {"Vzz_1e21_V_per_m2": 6.09, "asymmetry": 0.11, "isotope": "91Zr", "quadrupole_coupling_size_MHz": 25.9, "highest_NQR_line_MHz": 7.76}, "Ti": {"Vzz_1e21_V_per_m2": 2.58, "asymmetry": 0.63, "isotope": "49Ti", "quadrupole_coupling_size_MHz": 15.4, "highest_NQR_line_MHz": 3.16}, "In": {"Vzz_1e21_V_per_m2": 4.75, "asymmetry": 0.09, "Vzz_axis": "at right angles to c", "isotope": "115In", "quadrupole_coupling_size_MHz": 88.6, "highest_NQR_line_MHz": 14.8}}}, "ground_state": {"method": "r²SCAN", "program": "dft", "energy_above_hull_meV_per_atom": 93, "magnetic_order": "ferrimagnetic", "kind_of_order_is_decided_in_this_method": false}, "notes_on_the_results": {"notes": ["Among the atoms of In, Vzz lies along 3 different directions.", "By Löwdin's projections, In's p orbital along the axis of Vzz holds 0.78 electrons, and the two across it 0.84 each on average. These counts move charge from anions to cations, so they compare only between sites with like neighbours, and to about 0.03 electron. In our tests an imbalance of under 0.2 electron followed the gradient poorly.", "At Zr and Ti, a coarser mesh of k-points may change the gradient by up to a quarter, or by 0.04 × 10²¹ V/m² where it is small.", "The gradients are those of the magnetic state, whose order, uneven filling of the orbitals or slight distortion can give a site a gradient or an asymmetry that the structure's symmetry forbids. Where it makes a site's atoms differ, the largest is given. Vzz runs from +3.99 to +4.75 at In and from +2.32 to +2.58 at Ti. An NQR line leaves out the hyperfine field of that order, which would split it.", "The remaining notes are on the crystal's structure and ground state.", "The magnetic order is undecided, since the lowest states are too close to rank with confidence.", "In its magnetic order, a distortion shifts atoms by up to 0.02 Å, which is averaged out in the structure that is given."]}, "run_times": {"this_property": ["r²SCAN single point with electric field gradients, 2 runs (14 atoms, spin-polarised): 2.3 min (324 k-points) and 4.2 min (704 k-points) on 16 vCPUs (Intel Xeon).", "r²SCAN single point (14 atoms, 360 k-points, spin-polarised): 3.3 min on 16 vCPUs (Intel Xeon).", "Together these used 2.6 vCPU-hours."]}}